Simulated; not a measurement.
{"formula": "C14H20Co3N22O10", "space_group": "P-1", "property": "relaxed structure and formation energy", "method": {"name": "r²SCAN+rVV10", "program": "dft", "known_error": "On molecular and organic crystals with hydrogen in our tests, none with a Hubbard U, it put 14 formation energies 0.1 eV per atom below their measured enthalpies, and made volumes 5% too small, on average. Its competing phases and elements may have used any of our builds. Put on one zero, their energies agreed within 0.13 meV per atom in nine of ten, but about one magnetic run in fifty ended in another state."}, "notes": ["The hull is built from a list of measured and predicted phases of these elements, in the same method. Most of those were relaxed by a learned potential and then loosely by DFT, which in a few left the potential's cell as it was.", "In our tests the cohesive energies of 22 transition metals missed by 0.4 eV per atom on average, and a compound carries its elements' errors in proportion.", "The formation energy leaves out zero-point energy, which matters with so much hydrogen.", "An organic compound can lie far above the hull and still keep, since its bonds change only over high barriers.", "The groups are judged by their atoms' distances, and leave out bonds to metals.", "A label such as Co1 counts that element's sites, in the structure's order.", "The formation energy is relative to ferromagnetic fcc Co (lower in r²SCAN+rVV10 than its usual form), graphite, O₂ molecules, N₂ molecules and H₂ molecules.", "Our list of phases has no other structure of this formula, so none was compared.", "r²SCAN makes azides too stable beside N₂. In our tests without dispersion, 11 metal azides all came out below their measured formation enthalpies (Gray and Waddington, 1956, Proc. R. Soc. Lond. A 235, 106), by 0.5 to 1.1 eV for each N₃ group. So an azide can seem stable though the real one would release energy by giving off N₂.", "Without a U, the gap in r²SCAN+rVV10 of a compound with moments on an open d shell can be several times too narrow.", "r²SCAN+rVV10 can choose the wrong magnetic order, or give one to a crystal that really has none."], "caution": "Some of these results are doubtful; see the notes after them.", "values": {"formation_energy_eV_per_atom": -0.222, "energy_above_hull_meV_per_atom": 296, "cohesive_energy_eV_per_atom": 4.62, "band_gap_eV": 1.48, "gap_is_direct": false, "least_direct_gap_eV": 1.5, "density_g_per_cm3": 1.88, "volume_Å3_per_atom": 10.66, "magnetic_order": "ferromagnetic", "kind_of_order_is_decided_in_this_method": false, "net_moment_μB_per_formula_unit": 9.0, "covalent_groups_of_non_metals_per_formula_unit": {"C3H3N4O2": 4, "CH4O": 2, "N3": 2}, "dimensions_of_bonding": 2, "is_polar": false, "nearest_neighbours_Å": {"O–H": 1.0, "C–H": 1.08, "N–N": 1.15, "C–O": 1.25, "C–N": 1.32, "Co–N": 2.05, "Co–O": 2.06}, "neighbours": {"Co1": "4 N (2 at 2.05 and 2 at 2.11 Å) and 2 O at 2.06 Å [CoN₄O₂ octahedron]", "Co2": "3 O (1 at 2.06, 1 at 2.10 and 1 at 2.13 Å) and 3 N (1 at 2.06, 1 at 2.10 and 1 at 2.12 Å) [CoO₃N₃ octahedron, angles 87 to 93°]", "C1 and C5": "2 O at 1.25 to 1.26 Å (128° apart) and 1 C at 1.53 Å", "C2 and C7": "2 H at 1.09 Å (109° apart), 1 N at 1.45 Å and 1 C at 1.53 Å (N–C–C 113°)", "C3 and C4": "1 H at 1.08 Å and 2 N at 1.32 to 1.34 Å (N–C–N 108°)", "C6": "3 H at 1.09 Å and 1 O at 1.43 Å", "O1, O2 and O3": "1 C at 1.25 to 1.26 Å and 1 Co at 2.06 to 2.10 Å (C–O–Co 125 to 131°)", "O4": "1 H at 1.00 Å, 1 C at 1.43 Å and 1 Co at 2.13 Å (C–O–Co 124°)", "O5": "1 C at 1.25 Å", "N1 and N9": "2 C at 1.33 to 1.45 Å and 1 N at 1.34 to 1.35 Å", "N2 and N3": "1 C at 1.32 Å, 1 N at 1.35 Å (C–N–N 106 to 107°) and 1 Co at 2.10 to 2.12 Å", "N4, N5 and N8": "2 N at 1.29 to 1.35 Å (106 to 110° apart)", "N6": "2 N at 1.29 and 1.35 Å (111° apart) and 1 Co at 2.11 Å", "N7": "1 N at 1.20 Å and 2 Co at 2.05 and 2.06 Å", "N10": "2 N at 1.15 and 1.20 Å (180° apart)", "N11": "1 N at 1.15 Å", "H1, H2, H3, H4, H5, H6, H8, H9 and H10": "1 C at 1.08 to 1.09 Å", "H7": "1 O at 1.00 Å, facing 1 O at 1.59 Å (O–H···O 166°)"}, "shortest_distances_of_other_pairs_Å": {"Co–Co": 3.41}, "lowest_mixture_of_other_formulas": [{"formula": "NH4CH2O2N", "space_group": "Ibam", "share_of_atoms": 0.478, "formation_energy_eV_per_atom": -0.731, "structure_is_from": "the Materials Project"}, {"formula": "N2", "space_group": "P4_2/mnm", "share_of_atoms": 0.203, "formation_energy_eV_per_atom": -0.047, "structure_is_from": "the Materials Project"}, {"formula": "C", "share_of_atoms": 0.145}, {"formula": "Co3O4", "space_group": "Fd-3m", "share_of_atoms": 0.101, "formation_energy_eV_per_atom": -1.409, "structure_is_from": "the Materials Project"}, {"formula": "C3H6N6", "space_group": "P2_1/c", "share_of_atoms": 0.072, "formation_energy_eV_per_atom": -0.23}], "energy_above_that_mixture_meV_per_atom": 296}, "structure": {"cell": {"a": 8.593, "b": 8.887, "c": 11.675, "alpha": 103.5, "beta": 99.23, "gamma": 116.98}, "sites": [["Co", "1a", 0, 0, 0], ["Co", "2i", 0.1167, 0.8846, 0.2449], ["C", "2i", 0.0474, 0.8763, 0.7516], ["C", "2i", 0.0615, 0.7243, 0.6695], ["C", "2i", 0.1224, 0.8127, 0.4854], ["C", "2i", 0.2354, 0.4893, 0.9415], ["C", "2i", 0.4218, 0.8124, 0.221], ["C", "2i", 0.4306, 0.2697, 0.4288], ["C", "2i", 0.4938, 0.7166, 0.1373], ["O", "2i", -0.0025, 0.0332, 0.2985], ["O", "2i", 0.0829, 0.8919, 0.8635], ["O", "2i", 0.2513, 0.7429, 0.1984], ["O", "2i", 0.3562, 0.08, 0.3957], ["O", "2i", 0.4548, 0.0431, 0.6962], ["N", "2i", 0.0208, 0.7074, 0.5404], ["N", "2i", 0.0247, 0.7525, 0.3684], ["N", "2i", 0.119, 0.3145, 0.9056], ["N", "2i", 0.14, 0.3902, 0.6465], ["N", "2i", 0.1435, 0.4184, 0.5433], ["N", "2i", 0.1648, 0.2621, -0.0012], ["N", "2i", 0.2101, 0.0248, 0.1294], ["N", "2i", 0.303, 0.3957, 0.0886], ["N", "2i", 0.3503, 0.5394, 0.0532], ["N", "2i", 0.3637, 0.0926, 0.1227], ["N", "2i", 0.4897, 0.842, 0.8842], ["H", "2i", 0.0367, 0.4028, 0.324], ["H", "2i", 0.1996, 0.7487, 0.7032], ["H", "2i", 0.2437, 0.5779, 0.8904], ["H", "2i", 0.2585, 0.9279, 0.5306], ["H", "2i", 0.3258, 0.2981, 0.4499], ["H", "2i", 0.4027, 0.2971, 0.8063], ["H", "2i", 0.4464, 0.048, 0.3706], ["H", "2i", 0.4488, 0.6586, 0.4892], ["H", "2i", 0.4442, 0.2009, 0.9169], ["H", "2i", 0.47, 0.3167, 0.3537]], "relaxed_in": "r²SCAN+rVV10", "before_relaxation": {"source": "a measured one from the Crystallography Open Database", "space_group": "P-1", "cell": {"a": 8.659, "b": 9.085, "c": 11.732, "alpha": 104.15, "beta": 98.59, "gamma": 117.46}, "sites": [["Co", "1a", 0, 0, 0], ["Co", "2i", 0.1227, 0.888, 0.2444], ["C", "2i", 0.042, 0.8822, 0.7516], ["C", "2i", 0.0619, 0.7385, 0.6684], ["C", "2i", 0.1212, 0.8288, 0.4887], ["C", "2i", 0.2285, 0.4857, 0.9428], ["C", "2i", 0.4175, 0.8093, 0.2196], ["C", "2i", 0.439, 0.2676, 0.4385], ["C", "2i", 0.4825, 0.7111, 0.1359], ["O", "2i", 0.0043, 0.0331, 0.2992], ["O", "2i", 0.079, 0.9004, 0.8602], ["O", "2i", 0.2502, 0.7475, 0.1952], ["O", "2i", 0.3626, 0.0827, 0.3959], ["O", "2i", 0.4602, 0.0549, 0.6951], ["N", "2i", 0.0235, 0.7215, 0.5417], ["N", "2i", 0.0353, 0.7676, 0.373], ["N", "2i", 0.1155, 0.3151, 0.9086], ["N", "2i", 0.121, 0.3843, 0.647], ["N", "2i", 0.1234, 0.4094, 0.5451], ["N", "2i", 0.1616, 0.2657, 0], ["N", "2i", 0.2109, 0.0245, 0.1264], ["N", "2i", 0.2959, 0.3974, 0.0873], ["N", "2i", 0.3409, 0.5384, 0.0528], ["N", "2i", 0.3651, 0.0983, 0.1239], ["N", "2i", 0.4895, 0.8297, 0.8764], ["H", "2i", 0.0198, 0.3744, 0.3255], ["H", "2i", 0.1858, 0.7648, 0.6981], ["H", "2i", 0.2296, 0.5572, 0.8977], ["H", "2i", 0.2346, 0.9324, 0.5289], ["H", "2i", 0.3516, 0.2949, 0.4637], ["H", "2i", 0.4278, 0.2999, 0.8142], ["H", "2i", 0.4445, 0.0698, 0.3711], ["H", "2i", 0.4532, 0.6766, 0.4926], ["H", "2i", 0.4612, 0.2196, 0.912], ["H", "2i", 0.4702, 0.311, 0.3734]]}}, "measured": ["Measured at an unlisted temperature: a = 8.659 Å, b = 9.085 Å, c = 11.732 Å, α = 104.15°, β = 98.59° and γ = 117.46° (Hu et al., Journal of Solid State Chemistry, 2015; COD 1561687). The relaxed volume is 2.8% smaller. In the measured cell, the relaxed fractional coordinates put every atom but H within 0.17 Å of its measured place, and every H within 0.28 Å. A measured place of H is often rough, above all where it was found with X-rays, which hardly see H and put it too near the atom that it is bonded to. One N atom's nearest N in the measured crystal lies at 1.30 Å, and in the relaxed one those two lie 1.35 Å apart. Either the calculation or the measurement may be at fault, since published coordinates are often much less sure than the cell."], "notes_on_the_results": {"notes": ["DFT reaches this structure both by itself and after a learned potential has taken the relaxation's first steps. No distortion of lower symmetry was looked for, except any that an order of spins or orbitals brings, so the crystal may be unstable against one.", "Through its 2 O and 4 N, Co1 shares corners with 2 Co (Co–N–Co 112°). Through its 3 O and 3 N, Co2 shares a corner with 1 Co (Co–N–Co 112°). That count leaves out C.", "The strongest bonds, judged by their lengths, form layers, and the shortest contact between those is O–H at 2.02 Å. Between atoms other than H it is C–O at 2.91 Å.", "The magnetic order is undecided, since the lowest states are too close to rank with confidence.", "The band gap is indirect, from the zone-boundary point k = (0.5, −0.5, 0.5) to Γ. Both edges of the gap belong to the minority spin. The least direct gap within one spin lies at the zone-boundary point k = (0.5, 0, −0.5). Here k is in the reciprocal axes of the conventional cell."]}, "run_times": {"relaxation_and_ground_state": ["The learned potential PET-OMat, first guess at the structure, which DFT may not use (69 atoms): 45 s on 4 vCPUs (AMD EPYC).", "r²SCAN+rVV10 single point, 28 runs: from 7 s (69 atoms, 12 k-points, light settings) to 48 s (138 atoms, 9 k-points, spin-polarised, light settings) on 16 vCPUs (AMD EPYC), summing to 11 min.", "r²SCAN+rVV10 relaxation, 7 runs (spin-polarised): from 21 s (69 atoms, 12 k-points, 2 steps) to 5.4 min (69 atoms, 18 k-points, 15 steps) on 16 vCPUs (AMD EPYC), summing to 13 min.", "r²SCAN+rVV10 single point with band energies, 2 runs (69 atoms, 64 k-points, spin-polarised): 2.4 min (bands at 36 k-points) and 2.4 min (bands at 94 k-points) on 16 vCPUs (AMD EPYC).", "Together these used 7.7 vCPU-hours."]}}